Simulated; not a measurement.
{"material": "Pm-3m CuAu₃(111) on P-3m1 Co₂AlSi₂(01-11)", "family": "joints between two conductors", "design": {"substrate": "Co2AlSi2", "film": "CuAu3", "fit": 1}, "method": "One abrupt interface between two stoichiometric slabs in vacuum, at 0 K, with the film strained to the substrate. Indices are on the axes of each space group's standard setting. Each crystal was relaxed beforehand in r²SCAN+rVV10 in VASP. The learned potential PET-MAD ranked its faces and endings, and with D3 chose the arrangement, and but for magnetic metals and some other magnets set the film's thinning and inner displacements and each slab's far face, which DFT holds as they are. r²SCAN+rVV10 in our DFT code (PAW, 480 eV, dipole correction) relaxed up to 6 Å on each side of the interface, and the same atoms of each slab alone, for up to three pairs of endings. The values are those of the pair with the highest work of separation less the cost of its two cuts, which is the potential's less what the bare slabs gain in DFT.", "check_against_measurements": {"summary": "The works were compared with published values for 30 pairs. The 6 pairs of solid elements, whose values rest on estimated surface energies, were 0.27 J/m² off (root mean square), but the 24 of a metal on a carbide, nitride or boride, mostly measured as liquid drops and then raised by 28% (the median by which the solid metals' calculated surface energies exceed their liquids' measured surface tensions), were 1.3 J/m² too high on average, and their differences hardly beat predicting none (1.15 against 1.26 J/m²). The work functions of 41 faces, nearly all of elements, were 0.31 eV off, and 0.11 eV too low on average. Works between other compounds, and the distance, are unchecked. About a fifth of the library was added after this comparison: most of its magnets, ordered alloys and semimetals, every crystal of over 24 atoms, and those with Pr, Nd or a noble gas.", "properties": {"work of separation": {"bar": "missed, with an error in a change of 1.18 J/m², against a bar of 0.45 and 1.44 for predicting no change", "least_change_taken_as_resolved": "1.45 J/m²"}, "contact potential": {"bar": "missed, with an error in a change of 0.41 eV, against a bar of 0.30 and 0.82 for predicting no change", "least_change_taken_as_resolved": "0.45 eV"}}}, "warnings": ["Nothing tests how far the two crystals would react in time, or whether this interface could be grown. Other faces, endings or oxygen contents can give very different values."], "substrate": {"formula": "Co2AlSi2", "space_group": "P-3m1", "lattice_lengths_A": [3.884, 3.884, 4.58], "face": "(01-11)", "cells_in_the_ending": 1, "outer_planes_before_relaxing": "Si, Co at 0.4 Å, Al at 0.9 Å, Co at 1.3 Å", "on_the_relaxed_bare_face": "each element's outermost atom lies at a depth of 0.0 Å for Si, 0.2 Å for Co and 0.2 Å for Al", "bare_work_function_eV": 4.72}, "film": {"formula": "CuAu3", "space_group": "Pm-3m", "lattice_lengths_A": [3.999, 3.999, 3.999], "face": "(111)", "cells_in_the_ending": 1, "outer_planes_before_relaxing": "CuAu₃, CuAu₃ at 2.3 Å", "on_the_relaxed_bare_face": "each element's outermost atom lies at a depth of 0.0 Å for Au and 0.2 Å for Cu", "note": "The lattice lengths are the unstrained crystal's, and the bare levels the strained film's.", "bare_work_function_eV": 5.18}, "fit": "4 cells of CuAu₃(111) on 5 of Co₂AlSi₂(01-11), with [1-10] along [5-1-4-3], in 110.4 Å² and 205 atoms; the film is strained by +0.5% and −0.9% in the plane and +0.5% along its normal", "values": {"work_of_separation_J_per_m2": 2.48, "shortest_distance_across_A": 2.41, "contact_potential_eV": 0.45}, "standard_errors": {}, "definitions": {"work_of_separation_J_per_m2": "The energy to part the interface into two relaxed slabs, with the film still strained.", "shortest_distance_across_A": "The shortest distance between an atom of the substrate and one of the film.", "contact_potential_eV": "The film's work function less the substrate's, on the bare faces that join."}, "search": ["the learned potential PET-MAD, with D3's dispersion, relaxed 32 placings, and has a work of separation of 2.70 J/m² for this one", "Co₂AlSi₂ ends, before relaxing and in one cell of its face, in Si, Co at 0.4 Å, Al at 0.9 Å, Co at 1.3 Å", "CuAu₃ ends, before relaxing and in one cell of its face, in CuAu₃, CuAu₃ at 2.3 Å"], "other_endings": [], "bonding": "shortest distance across 2.41 Å (Au–Si, the film's atom first); contacts within 1.17 times their covalent radii and 0.7 Å of both atoms' shortest: Au–Si 6.3 per nm² at 2.41–2.59 Å, Cu–Si 5.4 per nm² at 2.42–2.59 Å, Cu–Al 4.5 per nm² at 2.48–2.93 Å, Cu–Co 6.3 per nm² at 2.49–2.88 Å, Au–Al 6.3 per nm² at 2.53–2.77 Å, Au–Co 13.6 per nm² at 2.58–3.00 Å", "structure": {"cell_A": [[-9.71, -5.683, 0.0], [9.71, -5.683, 0.0], [0.0, 0.0, 38.4]], "symbols": "Si Co Al Co Si Si Co Al Co Si Si Co Al Co Si Si Co Al Co Si Si Co Al Co Si Si Co Al Co Si Si Co Al Co Si Si Co Al Co Si Si Co Al Co Si Si Co Al Co Si Si Co Al Co Si Si Co Al Co Si Si Co Al Co Si Si Co Al Co Si Si Co Al Co Si Si Co Al Co Si Si Co Al Co Si Si Co Al Co Si Si Co Al Co Si Si Co Al Co Si Si Co Al Co Si Si Co Al Co Si Si Co Al Co Si Si Co Al Co Si Si Co Al Co Si Cu Au Au Au Cu Au Au Au Cu Au Au Au Cu Au Au Au Cu Au Au Au Cu Au Au Au Cu Au Au Au Cu Au Au Au Cu Au Au Au Cu Au Au Au Cu Au Au Au Cu Au Au Au Cu Au Au Au Cu Au Au Au Cu Au Au Au Cu Au Au Au Cu Au Au Au Cu Au Au Au Cu Au Au Au Cu Au Au Au", "substrate_atoms": 125, "positions_from_the_learned_potential_A": [[5.82, -6.62, 7.52], [-1.94, -2.12, 7.78], [-3.89, -3.51, 7.92], [-1.94, -4.67, 8.61], [7.77, -5.98, 9.02], [-1.94, -2.78, 9.97], [-3.88, -4.12, 10.38], [-1.94, -5.37, 10.85], [7.77, -6.65, 11.32], [-3.88, -2.31, 11.69], [-3.88, -4.77, 12.68], [5.83, -6.12, 13.08], [-1.94, -1.7, 13.55], [-3.88, -2.96, 14.01], [-1.94, -4.31, 14.41], [5.81, -6.77, 15.39], [-1.94, -2.45, 15.75], [-3.89, -3.73, 16.25], [-1.94, -4.98, 16.7], [7.77, -6.28, 17.02], [-1.94, -3.08, 17.95], [-3.85, -4.44, 18.51], [-5.82, -5.56, 19.25], [-1.94, -1.25, 19.21], [-3.86, -2.4, 19.41], [-0.0, -0.94, 7.52], [1.94, -2.12, 7.78], [-0.0, -3.51, 7.92], [1.94, -4.67, 8.61], [-7.77, -5.98, 9.02], [1.94, -2.78, 9.97], [-0.0, -4.12, 10.38], [1.94, -5.37, 10.85], [-7.77, -6.65, 11.32], [0.0, -2.31, 11.69], [-0.0, -4.77, 12.68], [0.0, -0.44, 13.08], [1.94, -1.7, 13.55], [-0.0, -2.96, 14.01], [1.94, -4.31, 14.41], [0.02, -1.09, 15.39], [1.94, -2.43, 15.79], [0.01, -3.73, 16.24], [1.93, -4.98, 16.75], [-7.76, -6.29, 17.16], [1.94, -3.06, 18.05], [-0.04, -4.42, 18.51], [-1.94, -5.71, 19.05], [1.91, -1.25, 19.43], [-0.04, -2.41, 19.45], [1.94, -6.62, 7.52], [3.88, -7.81, 7.78], [1.94, -9.19, 7.92], [-5.83, -4.67, 8.61], [3.88, -5.98, 9.02], [3.88, -8.46, 9.97], [1.94, -9.8, 10.38], [-5.83, -5.37, 10.85], [3.88, -6.65, 11.32], [1.94, -7.99, 11.69], [-7.77, -4.77, 12.68], [1.94, -6.12, 13.08], [3.88, -7.38, 13.55], [1.94, -8.65, 14.01], [-5.83, -4.31, 14.41], [1.94, -6.77, 15.41], [3.89, -8.12, 15.79], [1.96, -9.4, 16.25], [-5.81, -4.98, 16.76], [3.87, -6.29, 17.15], [3.88, -8.74, 18.05], [1.98, -10.07, 18.5], [-0.02, -11.19, 19.15], [3.93, -6.93, 19.41], [1.96, -8.1, 19.6], [-5.83, -6.62, 7.52], [-3.89, -7.81, 7.78], [3.88, -3.51, 7.92], [5.82, -4.67, 8.61], [-3.89, -5.98, 9.02], [-3.88, -8.46, 9.97], [3.88, -4.12, 10.38], [5.83, -5.37, 10.85], [-3.88, -6.65, 11.32], [3.88, -2.31, 11.69], [3.88, -4.77, 12.68], [-5.83, -6.12, 13.08], [-3.88, -7.38, 13.55], [3.88, -2.96, 14.01], [5.83, -4.31, 14.41], [-5.83, -6.77, 15.41], [-3.89, -8.12, 15.77], [3.87, -3.72, 16.24], [5.81, -4.96, 16.7], [-3.89, -6.31, 17.12], [-3.91, -8.76, 18.01], [3.85, -4.39, 18.49], [1.93, -5.57, 19.22], [-3.87, -7.0, 19.33], [3.88, -2.44, 19.62], [-1.94, -6.62, 7.52], [-0.0, -7.81, 7.78], [-1.94, -9.19, 7.92], [-0.0, -10.35, 8.61], [-0.0, -5.98, 9.02], [0.0, -8.46, 9.97], [-1.94, -9.8, 10.38], [-0.0, -11.05, 10.85], [0.0, -6.65, 11.32], [-1.94, -7.99, 11.69], [7.77, -4.77, 12.68], [-1.94, -6.12, 13.08], [-0.0, -7.38, 13.55], [-1.94, -8.65, 14.01], [0.0, -10.0, 14.41], [-1.94, -6.78, 15.39], [0.01, -8.12, 15.77], [-1.94, -9.38, 16.22], [0.02, -10.65, 16.71], [0.01, -6.31, 17.13], [0.02, -8.76, 18.02], [-1.94, -10.12, 18.39], [5.84, -5.5, 19.14], [-0.02, -7.0, 19.35], [-1.95, -8.26, 19.55], [-0.17, -6.88, 30.7], [2.26, -2.6, 30.88], [-0.19, -4.04, 30.88], [2.26, -5.48, 30.88], [3.04, -6.88, 28.52], [0.62, -5.45, 28.5], [3.04, -4.04, 28.5], [0.62, -8.31, 28.5], [1.42, -4.04, 26.19], [-1.01, -8.3, 26.19], [1.42, -6.88, 26.19], [-1.01, -5.46, 26.19], [-0.25, -6.81, 23.86], [2.33, -2.69, 23.92], [-0.23, -4.0, 23.81], [2.13, -5.46, 23.74], [2.8, -6.92, 21.64], [0.25, -5.13, 21.22], [-1.87, -6.84, 21.57], [0.45, -8.27, 21.63], [4.68, -4.04, 30.7], [-2.59, -5.44, 30.88], [-5.05, -6.88, 30.88], [-2.6, -8.32, 30.88], [-1.81, -9.72, 28.52], [-4.23, -8.29, 28.5], [-1.81, -6.88, 28.5], [5.48, -5.47, 28.5], [-3.44, -6.88, 26.19], [3.84, -5.46, 26.19], [6.27, -4.04, 26.19], [3.84, -2.61, 26.19], [4.67, -4.02, 23.86], [-2.65, -5.42, 23.82], [-5.02, -6.83, 23.82], [-2.62, -8.29, 23.89], [7.8, -4.6, 20.87], [-4.21, -8.41, 21.58], [3.06, -4.27, 21.23], [5.42, -5.53, 21.63], [-5.03, -4.04, 30.7], [7.12, -5.44, 30.88], [4.66, -6.88, 30.88], [-2.6, -2.64, 30.88], [-1.81, -4.04, 28.52], [-4.23, -2.61, 28.5], [-1.81, -1.2, 28.5], [-4.23, -5.47, 28.5], [6.27, -6.88, 26.19], [-5.87, -5.46, 26.19], [-3.44, -4.04, 26.19], [3.84, -8.3, 26.19], [-5.1, -4.09, 23.85], [7.07, -5.44, 23.88], [4.57, -6.82, 23.96], [-2.74, -2.64, 23.96], [-1.99, -3.63, 20.4], [5.19, -8.27, 21.71], [-6.82, -4.14, 21.25], [-4.12, -5.23, 21.28], [-0.17, -1.2, 30.7], [2.26, -8.29, 30.88], [-0.19, -9.72, 30.88], [-7.45, -5.48, 30.88], [-6.67, -6.88, 28.52], [-9.09, -5.45, 28.5], [-6.67, -4.04, 28.5], [0.62, -2.63, 28.5], [1.42, -9.72, 26.19], [-1.01, -2.61, 26.19], [1.42, -1.19, 26.19], [8.7, -5.46, 26.19], [-0.19, -1.2, 23.96], [2.2, -8.34, 23.86], [-0.21, -9.74, 23.89], [-7.45, -5.46, 23.85], [-6.49, -6.83, 21.61], [-9.16, -5.46, 21.61], [-1.77, -1.39, 21.79], [0.88, -2.5, 21.67]], "relaxed_positions_A": [[5.82, -6.62, 7.52], [-1.94, -2.12, 7.78], [-3.89, -3.51, 7.92], [-1.94, -4.67, 8.61], [7.77, -5.98, 9.02], [-1.94, -2.78, 9.97], [-3.88, -4.12, 10.38], [-1.94, -5.37, 10.85], [7.77, -6.65, 11.32], [-3.88, -2.31, 11.69], [-3.88, -4.77, 12.68], [5.83, -6.12, 13.08], [-1.94, -1.7, 13.55], [-3.88, -2.96, 14.01], [-1.94, -4.31, 14.41], [5.81, -6.77, 15.4], [-1.94, -2.44, 15.76], [-3.89, -3.73, 16.25], [-1.94, -4.97, 16.72], [7.76, -6.28, 17.04], [-1.94, -3.08, 17.97], [-3.85, -4.42, 18.52], [-5.82, -5.55, 19.27], [-1.95, -1.25, 19.24], [-3.87, -2.4, 19.43], [-0.0, -0.94, 7.52], [1.94, -2.12, 7.78], [-0.0, -3.51, 7.92], [1.94, -4.67, 8.61], [-7.77, -5.98, 9.02], [1.94, -2.78, 9.97], [-0.0, -4.12, 10.38], [1.94, -5.37, 10.85], [-7.77, -6.65, 11.32], [0.0, -2.31, 11.69], [0.0, -4.77, 12.68], [0.0, -0.44, 13.08], [1.94, -1.7, 13.55], [0.0, -2.96, 14.01], [1.94, -4.31, 14.41], [0.01, -1.08, 15.4], [1.94, -2.42, 15.8], [0.01, -3.72, 16.25], [1.93, -4.97, 16.78], [-7.76, -6.28, 17.16], [1.94, -3.04, 18.05], [-0.04, -4.41, 18.52], [-1.94, -5.68, 19.05], [1.91, -1.24, 19.45], [-0.04, -2.4, 19.48], [1.94, -6.62, 7.52], [3.88, -7.81, 7.78], [1.94, -9.19, 7.92], [-5.83, -4.67, 8.61], [3.88, -5.98, 9.02], [3.88, -8.46, 9.97], [1.94, -9.8, 10.38], [-5.83, -5.37, 10.85], [3.88, -6.65, 11.32], [1.94, -7.99, 11.69], [-7.77, -4.77, 12.68], [1.94, -6.12, 13.08], [3.88, -7.38, 13.55], [1.94, -8.65, 14.01], [-5.83, -4.31, 14.41], [1.94, -6.76, 15.41], [3.89, -8.11, 15.8], [1.96, -9.41, 16.24], [-5.81, -4.98, 16.79], [3.87, -6.28, 17.15], [3.88, -8.73, 18.05], [1.96, -10.06, 18.51], [-0.02, -11.21, 19.14], [3.92, -6.92, 19.43], [1.96, -8.12, 19.62], [-5.83, -6.62, 7.52], [-3.89, -7.81, 7.78], [3.88, -3.51, 7.92], [5.82, -4.67, 8.61], [-3.89, -5.98, 9.02], [-3.88, -8.46, 9.97], [3.88, -4.12, 10.38], [5.83, -5.37, 10.85], [-3.88, -6.65, 11.32], [3.88, -2.31, 11.69], [3.88, -4.77, 12.68], [-5.83, -6.12, 13.08], [-3.88, -7.38, 13.55], [3.88, -2.96, 14.01], [5.83, -4.31, 14.41], [-5.83, -6.76, 15.41], [-3.89, -8.11, 15.78], [3.87, -3.72, 16.24], [5.81, -4.95, 16.72], [-3.89, -6.3, 17.13], [-3.91, -8.74, 18.02], [3.86, -4.38, 18.5], [1.93, -5.57, 19.23], [-3.87, -6.98, 19.37], [3.87, -2.45, 19.64], [-1.94, -6.62, 7.52], [-0.0, -7.81, 7.78], [-1.94, -9.19, 7.92], [-0.0, -10.35, 8.61], [-0.0, -5.98, 9.02], [0.0, -8.46, 9.97], [-1.94, -9.8, 10.38], [-0.0, -11.05, 10.85], [0.0, -6.65, 11.32], [-1.94, -7.99, 11.69], [7.77, -4.77, 12.68], [-1.94, -6.12, 13.08], [0.0, -7.38, 13.55], [-1.94, -8.65, 14.01], [0.0, -10.0, 14.41], [-1.94, -6.77, 15.4], [0.01, -8.11, 15.78], [-1.94, -9.38, 16.22], [0.02, -10.64, 16.73], [0.01, -6.3, 17.13], [0.02, -8.74, 18.03], [-1.94, -10.11, 18.41], [5.84, -5.51, 19.13], [-0.02, -6.98, 19.38], [-1.95, -8.25, 19.56], [-0.18, -6.88, 30.71], [2.25, -2.6, 30.89], [-0.2, -4.03, 30.9], [2.25, -5.48, 30.89], [3.03, -6.88, 28.53], [0.61, -5.45, 28.51], [3.03, -4.04, 28.51], [0.61, -8.31, 28.51], [1.4, -4.03, 26.2], [-1.02, -8.29, 26.2], [1.4, -6.87, 26.2], [-1.02, -5.45, 26.2], [-0.24, -6.81, 23.89], [2.35, -2.7, 23.93], [-0.22, -3.99, 23.84], [2.13, -5.46, 23.77], [2.82, -6.93, 21.67], [0.25, -5.13, 21.27], [-1.88, -6.82, 21.58], [0.45, -8.24, 21.68], [4.67, -4.04, 30.71], [-2.6, -5.44, 30.89], [-5.06, -6.88, 30.9], [-2.61, -8.32, 30.89], [-1.82, -9.72, 28.53], [-4.24, -8.29, 28.51], [-1.82, -6.88, 28.51], [5.47, -5.46, 28.51], [-3.45, -6.87, 26.2], [3.83, -5.45, 26.2], [6.26, -4.03, 26.2], [3.83, -2.61, 26.2], [4.69, -4.03, 23.9], [-2.63, -5.41, 23.85], [-5.0, -6.83, 23.86], [-2.61, -8.28, 23.91], [7.79, -4.58, 20.89], [-4.23, -8.42, 21.63], [3.04, -4.29, 21.26], [5.42, -5.54, 21.63], [-5.04, -4.04, 30.71], [7.11, -5.44, 30.89], [4.65, -6.88, 30.9], [-2.61, -2.64, 30.89], [-1.82, -4.03, 28.53], [-4.24, -2.61, 28.51], [-1.82, -1.19, 28.51], [-4.24, -5.46, 28.51], [6.26, -6.87, 26.2], [-5.88, -5.45, 26.2], [-3.45, -4.03, 26.2], [3.83, -8.29, 26.2], [-5.1, -4.1, 23.89], [7.07, -5.43, 23.89], [4.59, -6.81, 23.98], [-2.72, -2.63, 23.99], [-2.01, -3.66, 20.49], [5.22, -8.27, 21.75], [-6.81, -4.13, 21.3], [-4.16, -5.26, 21.36], [-0.18, -1.19, 30.71], [2.25, -8.28, 30.89], [-0.2, -9.72, 30.9], [-7.46, -5.48, 30.89], [-6.68, -6.88, 28.53], [-9.1, -5.45, 28.51], [-6.68, -4.04, 28.51], [0.61, -2.62, 28.51], [1.4, -9.71, 26.2], [-1.02, -2.61, 26.2], [1.4, -1.19, 26.2], [8.69, -5.45, 26.2], [-0.17, -1.2, 24.0], [2.23, -8.35, 23.89], [-0.2, -9.74, 23.92], [-7.45, -5.48, 23.86], [-6.47, -6.81, 21.64], [-9.17, -5.43, 21.61], [-1.74, -1.38, 21.81], [0.9, -2.48, 21.7]], "largest_force_eV_per_A": 0.016}, "run_times": ["structure search with the learned potential PET-MAD and D3 (205 atoms): 355 s on 16 vCPUs (AMD EPYC).", "r²SCAN+rVV10 relaxation of a slab in our DFT code, 3 runs (80 to 205 atoms): 121 to 936 s each on 16 vCPUs (AMD EPYC).", "r²SCAN+rVV10 single point of a slab in our DFT code (205 atoms): 368 s on 60 vCPUs (AMD EPYC).", "r²SCAN+rVV10 single point of a slab in our DFT code, 2 runs (80 to 125 atoms): 102 to 184 s each on 16 vCPUs (AMD EPYC, Intel Xeon)."]}